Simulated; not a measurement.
{"formula": "SrLaGa3O7", "space_group": "Cmm2", "property": "point defect", "of": {"defect": "F on O's site", "site": ["O", "4d", 0.1485, 0, 0.8119]}, "method": {"name": "HSE06 supercell at one k-point, with the atoms held where r²SCAN left them after a search in PBEsol, and corrected for its size", "program": "VASP 6.6.1, with our DFT code for the band gap and the permittivities, and pydefect 0.10.1 for the correction"}, "notes": ["Only the nearest neighbours are listed, so longer bonds may be left out.", "The remaining notes are on the crystal's structure and ground state.", "The gap in r²SCAN is typically 20 to 30% too narrow, by our tests."], "caution": "Some of these results are doubtful; see the notes after them.", "values": {"host_band_gap_eV": 5.04, "stable_charges": null, "transition_levels": [{"charges": "+1/-1", "above_valence_band_eV": null, "below_conduction_band_eV": null}]}, "structure": {"cell": {"a": 11.395, "b": 11.372, "c": 5.336}, "sites": [["Sr", "4e", 0, 0.1616, 0], ["La", "4d", 0.3364, 0, 0.0173], ["Ga", "4c", 0.25, 0.25, 0.51], ["Ga", "4d", 0.144, 0, 0.4751], ["Ga", "4e", 0, 0.3565, 0.5426], ["O", "2a", 0, 0, 0.3273], ["O", "2b", 0, 0.5, 0.7067], ["O", "4d", 0.1485, 0, 0.8119], ["O", "4e", 0, 0.3683, 0.205], ["O", "8f", 0.1264, 0.2918, 0.7114], ["O", "8f", 0.2158, 0.1241, 0.305]], "relaxed_in": "r²SCAN", "starting_structure": "a calculated one from the Alexandria database"}, "ground_state": {"method": "r²SCAN", "program": "our DFT code", "energy_above_hull_meV_per_atom": 0, "magnetic_order": "none"}, "notes_on_the_results": {"notes": ["Charges from +1 to −1 were calculated, in a supercell of 48 atoms whose images lie 9.7 Å apart. There, at one mean-value k-point, away from Γ, VASP relaxed twelve defect structures with PBEsol, and then, with r²SCAN, the best at each charge that the defect held. A relaxation stops, often at its first step in the second functional, once it is predicted to gain under 4 meV more in the first or 8 meV in the second, and that gain is counted. One that runs out of steps may have up to 50 meV left. The size correction (after Kumagai and Oba) uses a static permittivity of 9.1 to 14.4 by axis. Of three sites it is on the one that is lowest at a charge of +1, by 0.44 and 0.76 eV in PBEsol. Its other charges were started only there, and on another site its levels may differ. Of the six sites that O has, only three were calculated.", "VASP then ran HSE06 on three of the defect's structures and on the perfect cell, with the atoms held. Those are the states that were stable in r²SCAN or might become so, and the hybrid hasn't tested any other charge. The valence-band top is the perfect cell's highest level, moved by r²SCAN's step from its k-point to the true top, and the gap of 5.0 eV is HSE06's by our DFT code.", "As the Fermi level rises through the gap, the defect's charge seems to go from +1 to −1. (+1/−1) isn't settled: at a charge of 0, the study in r²SCAN, with self-interaction taken out, traps its electron, and the hybrid binds it less than that study does, and by under 0.6 eV if at all, on a structure from that study. Whatever that state's energy, the charges +1 and −1 cross 4.40 eV above the valence-band top and 0.64 eV below the conduction-band bottom, so the donor level is at least that deep. The charge of −1 may not be stable at all, since the state at a charge of 0 may lie lower.", "Counting from the valence-band top, the study from r²SCAN's energies, in the same gap, has (+1/0) at 3.94 eV; (0/−1) unsettled at 4.52 eV. That study's energy at a charge of 0 isn't plain r²SCAN's, whose self-interaction tends to spread a carrier. The trapped electron's energy is taken from its orbital, as calculated in the same structure without that carrier. Not all of that study's levels are settled.", "At a charge of +1, it has 1 Ga at 1.87 Å and 1 La at 2.61 Å, where O had 1 Ga at 1.80 Å, 1 La at 2.41 Å and 2 Sr at 2.69 Å (of which 2 Sr are now 2.90 Å away). At a charge of −1, it has 2 Sr at 2.41 Å, 2 Ga at 2.52 to 2.88 Å, 1 La at 2.53 Å and 3 O at 2.62 to 2.72 Å, where O had 1 Ga at 1.80 Å, 1 La at 2.41 Å and 2 Sr at 2.69 Å, and lies 0.7 Å off the site.", "With self-interaction taken out, the study in r²SCAN traps an electron 1.10 eV from the conduction-band bottom, at a charge of 0. Methods can differ by half an eV or more on such a carrier, even on one structure.", "These further numbers aren't settled. A state at a charge of 0 isn't counted, since a carrier is bound less than in r²SCAN with its self-interaction taken out. If it is counted, then by HSE06's own states, at +1, 0 and −1, the metastable (+1/0) lies 0.36 eV below the conduction-band bottom.", "HSE06 often makes so wide a gap too narrow, by a few tenths of an eV or, in the widest, by over 2 eV, so levels may lie further from one edge or both than is given, and one just inside the true gap may be missed."], "on_the_method": {"known_error": "Twenty donors' levels were 0.13 eV from measured ones on average, but the eight deeper than 0.1 eV were 0.3 off and the worst 1.2."}}, "run_times": {"this_property": ["Our DFT code, r²SCAN single point (24 atoms, 24 k-points): 16 s on 4 vCPUs (AMD EPYC).", "Our DFT code, HSE06 single point with band energies (24 atoms, 16 k-points, bands at 1 k-point): 93 s on 16 vCPUs (AMD EPYC).", "Our DFT code, r²SCAN single point with band energies (24 atoms, 54 k-points, bands at 4 k-points): 26 s on 4 vCPUs (AMD EPYC).", "Our DFT code, r²SCAN DFPT Γ-point phonons, permittivity and Born charges with their ground state (24 atoms, 24 k-points, further k-points of its own for the field's response): 74 s on 16 vCPUs (AMD EPYC).", "pydefect, finite-size charge corrections, 16 runs: 2 s each on 4 vCPUs, summing to 32 s.", "Its runs, timed or not, include those on the perfect crystal, and the semilocal search for the defect's structures."]}}